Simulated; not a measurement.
{"formula": "ZnHfF6", "space_group": "Fm-3m", "property": "phonon spectrum", "method": {"name": "harmonic phonons by finite displacements in r²SCAN", "program": "Our DFT code for the forces and phonopy 4.13 for the interpolation, with our own scripts for the force constants and sums", "known_error": "In our tests of r²SCAN, 11 of 136 crystals with a measured structure had an imaginary mode, and in 7 crystals whose lowest mode was at 20i to 73i cm⁻¹, VASP's lay within 9 cm⁻¹ of it."}, "notes": ["The force constants are from frozen waves at 8 distinct wavevectors, on a superlattice that is at least 22 Å across.", "The LO–TO splitting is from Born charges and ε∞ found by perturbation theory in our DFT code with r²SCAN.", "The zone's boundary is listed only where a wave doubles the cell.", "The dispersion's lines are in the reciprocal axes of the conventional cell, and run from Γ up to the wave that doubles the primitive cell. A point with * is interpolated, which is least sure for the lowest branches, and can make a real mode imaginary. At ζ = 0 the longitudinal modes have their shift for that direction.", "A negative frequency is an imaginary one.", "The values leave out spin–orbit coupling.", "The remaining notes are on the crystal's structure and ground state.", "The gap of a halide in r²SCAN is typically 25 to 35% too narrow, by our tests."], "caution": "Some of these results are doubtful; see the notes after them.", "values": {"has_imaginary_modes": true, "most_imaginary_frequency_cm-1": -33, "most_imaginary_at": "Γ", "highest_frequency_cm-1": 675, "optical_frequencies_at_gamma_cm-1": [-33, -33, -33, 130, 130, 130, 168, 168, 168, 236, 236, 236, 247, 247, 247, 494, 494, 508, 508, 508, 675], "frequencies_at_zone_boundary_cm-1": {"X": [-32, 46, 46, 75, 136, 141, 141, 147, 147, 161, 161, 172, 195, 195, 251, 251, 251, 279, 495, 507, 507, 510, 611, 647], "L": [78, 78, 85, 95, 96, 96, 133, 150, 150, 195, 195, 195, 199, 199, 223, 223, 240, 263, 455, 455, 537, 537, 643, 657]}, "dispersion_cm-1": {"(ζ, 0, 0)": {"ζ = 0": [-33, -33, -33, 0, 0, 0, 130, 130, 130, 168, 168, 232, 236, 236, 244, 247, 247, 247, 494, 494, 508, 508, 623, 675], "ζ = 1/4*": [-33, 19, 19, 28, 28, 66, 131, 133, 133, 168, 168, 220, 232, 232, 245, 247, 247, 247, 493, 494, 507, 507, 624, 673], "ζ = 1/2": [-33, 35, 35, 79, 79, 112, 133, 139, 139, 167, 167, 184, 221, 221, 248, 248, 249, 253, 494, 499, 507, 507, 619, 665], "ζ = 3/4*": [-33, 44, 44, 103, 118, 118, 135, 146, 146, 165, 165, 169, 205, 205, 250, 250, 251, 269, 494, 507, 508, 508, 613, 653], "ζ = 1": [-32, 46, 46, 75, 136, 141, 141, 147, 147, 161, 161, 172, 195, 195, 251, 251, 251, 279, 495, 507, 507, 510, 611, 647]}, "(ζ, ζ, 0)": {"ζ = 0": [-33, -33, -33, 0, 0, 0, 130, 130, 130, 168, 168, 232, 236, 236, 244, 247, 247, 247, 494, 494, 508, 508, 623, 675], "ζ = 1/4*": [18, 27, 36, 47, 59, 76, 125, 135, 141, 169, 175, 219, 220, 231, 236, 241, 251, 252, 470, 494, 507, 527, 627, 671], "ζ = 1/2": [53, 68, 80, 88, 92, 119, 121, 146, 156, 167, 181, 197, 205, 219, 221, 225, 255, 263, 455, 497, 508, 537, 633, 656], "ζ = 3/4*": [47, 69, 71, 90, 107, 126, 142, 151, 152, 162, 168, 180, 205, 206, 228, 236, 258, 275, 470, 503, 508, 527, 628, 645], "ζ = 1": [-32, 46, 46, 75, 136, 141, 141, 147, 147, 161, 161, 172, 195, 195, 251, 251, 251, 279, 495, 507, 507, 510, 611, 647]}, "(ζ, ζ, ζ)": {"ζ = 0": [-33, -33, -33, 0, 0, 0, 130, 130, 130, 168, 168, 232, 236, 236, 244, 247, 247, 247, 494, 494, 508, 508, 623, 675], "ζ = 1/8*": [-20, -7, -7, 31, 31, 45, 128, 134, 134, 170, 170, 230, 231, 231, 238, 245, 245, 253, 484, 484, 517, 517, 624, 674], "ζ = 1/4": [40, 50, 50, 61, 61, 85, 120, 140, 140, 177, 177, 219, 219, 219, 238, 239, 239, 258, 469, 469, 528, 528, 630, 669], "ζ = 3/8*": [67, 71, 71, 86, 86, 108, 118, 146, 146, 190, 190, 204, 204, 204, 230, 230, 239, 262, 458, 458, 535, 535, 638, 662], "ζ = 1/2": [78, 78, 85, 95, 96, 96, 133, 150, 150, 195, 195, 195, 199, 199, 223, 223, 240, 263, 455, 455, 537, 537, 643, 657]}}, "density_of_states": {"bin_width_cm-1": 40, "percent_of_modes": [2, 10, 12, 13, 12, 15, 10, 0, 0, 0, 0, 5, 7, 5, 0, 4, 4], "percent_imaginary": 0.8}, "mean_frequency_cm-1": null, "zero_point_energy_meV_per_atom": null, "vibrational_entropy_J_per_K_mol_atoms": null, "isochoric_heat_capacity_J_per_K_mol_atoms": null}, "structure": {"cell": {"a": 8.029}, "sites": [["Zn", "4a", 0, 0, 0], ["Hf", "4b", 0.5, 0.5, 0.5], ["F", "24e", 0.251, 0, 0]], "relaxed_in": "r²SCAN", "starting_structure": "a calculated one from the Open Quantum Materials Database"}, "ground_state": {"method": "r²SCAN", "program": "our DFT code", "energy_above_hull_meV_per_atom": 14, "magnetic_order": "none"}, "notes_on_the_results": {"notes": ["There are imaginary modes at 3 of the 8 wavevectors that were calculated. The lowest calculated mode is 33i cm⁻¹ at Γ. It has 100% of its kinetic energy on F. F moves furthest. So the crystal would distort at 0 K, unless zero-point motion prevents it. Heat can make such a structure stable, which harmonic phonons can't show.", "The optical frequencies at Γ are without the shift of the longitudinal modes, which takes none above the highest.", "The sums over the modes don't count as values, since they need every mode to be real. With every imaginary mode, which is 0.8% of all, taken as a real one of the same size, the sums over the zone give a mean frequency of 255 cm⁻¹, a zero-point energy of 47.4 meV per atom, and at 298 K an entropy of 28.6 and a heat capacity of 21.3 J/(K·mol of atoms). The lowest gap in the spectrum runs from 279 to 455 cm⁻¹."]}, "run_times": {"this_property": ["Our DFT code, r²SCAN single point, 32 runs: from 7 s (8 atoms, 4×4×4 k-mesh) to 45 s (32 atoms, 16 k-points) on 4 vCPUs (AMD EPYC), summing to 16 min.", "Our DFT code, r²SCAN DFPT permittivity and Born charges with their ground state (8 atoms, 4×4×4 k-mesh, further k-points of its own for the field's response): 15 s on 4 vCPUs (AMD EPYC).", "phonopy, phonon spectrum and thermal properties from given force constants (8 atoms): 3 s on 4 vCPUs (AMD EPYC).", "phonopy, phonon density of states from given force constants (8 atoms): 4 s on 4 vCPUs (AMD EPYC).", "phonopy, phonon dispersion from given force constants (8 atoms): 2 s on 4 vCPUs (AMD EPYC).", "Together these used 67 vCPU-minutes."]}}